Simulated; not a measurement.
{"formula": "K2Mn(SeO3)2", "space_group": "R-3m", "property": "band gap and magnetic moments under pressure", "method": {"name": "r²SCAN+U (U = 1.7 eV on Mn), from cells of slightly less and more volume with the shape and atoms relaxed, at 0 K", "program": "dft", "known_error": "In our tests of r²SCAN on nine mostly stiff crystals without moments, the gap's dE/d ln V was on average 1.0 eV from the measured one and its dE/dP 7 meV per GPa, though a soft crystal's error per GPa can be many times that, and those tests say nothing of a magnet's slopes."}, "notes": ["The remaining notes are on the crystal's structure and ground state.", "In our tests on oxides of divalent Mn or Ni, the gap in r²SCAN with a U was mostly too narrow, by up to 1.8 eV.", "r²SCAN+U can choose the wrong magnetic order, or give one to a crystal that really has none."], "structure": {"cell": {"a": 5.619, "c": 18.651}, "sites": [["K", "6c", 0, 0, 0.1951], ["Mn", "3a", 0, 0, 0], ["Se", "6c", 0, 0, 0.3721], ["O", "18h", 0.1588, 0.8412, 0.59]], "relaxed_in": "r²SCAN+U (U = 1.7 eV on Mn)", "starting_structure": "a measured one from the Crystallography Open Database"}, "values": {"gap_slope_with_pressure_meV_per_GPa": -74.5, "gap_slope_with_log_volume_eV": 3.9, "least_direct_gap_slope_with_log_volume_eV": 4.14, "log_moment_slope_with_log_volume": 0.01, "hydrostatic_bulk_modulus_GPa": 52.3}, "ground_state": {"method": "r²SCAN+U", "program": "dft", "energy_above_hull_meV_per_atom": 0, "band_gap_eV": 3.77, "magnetic_order": "antiferromagnetic"}, "notes_on_the_results": {"notes": ["With 2% less and more volume (steps of 0.02 in ln V), and the shape and atoms relaxed, in the same magnetic order, the pressure changes by +1.10 and −0.99 GPa, which is a bulk modulus of 52.3 GPa. Each 1% of volume changes a by 0.24% and c by 0.52%.", "The r²SCAN+U gap changes by −79 meV when squeezed and by +77 meV when stretched, so dE/d ln V is 3.90 eV and dE/dP is −74.5 meV per GPa.", "The least direct gap changes by −85 meV when squeezed and by +81 meV when stretched, so its dE/d ln V is 4.14 eV and its dE/dP is −79.1 meV per GPa.", "The integral of the spin density's size, which is 0.45 μB per atom, changes by −0.02% when squeezed and by +0.02% when stretched, so d ln m/d ln V is 0.01."]}, "run_times": {"this_property": ["r²SCAN+U relaxation in a fixed cell, 7 runs (22 atoms, 120 k-points, spin-polarised): from 32 s (1 step) to 60 s (5 steps) on 16 vCPUs (AMD EPYC), summing to 5.6 min.", "r²SCAN+U single point with band energies, 3 runs (22 atoms, 120 k-points, spin-polarised): from 24 s (bands at 52 k-points) to 39 s (bands at 65 k-points) on 16 vCPUs (AMD EPYC), summing to 94 s.", "Together these used 1.9 vCPU-hours."]}}